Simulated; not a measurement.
{"formula": "CaB2O(OH)6·2H2O", "space_group": "P-1", "property": "Seebeck coefficient against doping and temperature", "of": {"carriers": "holes"}, "method": {"name": "Boltzmann equation at a constant relaxation time, on r²SCAN's bands with spin–orbit coupling and without rVV10", "program": "The DFT code and BoltzTraP2 26.3.1", "known_error": "In our only tests with gaps over 1 eV in r²SCAN, on three oxides and TiCoSb, whose gaps reach 2.2 eV, it fell short of all 14 measured coefficients, typically by a third."}, "notes": ["BoltzTraP2 interpolated the bands from 152 k-points that symmetry leaves distinct, and misses further points near the edges by about 1 meV.", "Each mass is that of one parabolic band with as many holes and the same conductivity or Seebeck coefficient.", "The values without an axis are for grains of all orientations side by side. In so low a symmetry the axes are the conductivity's principal ones, which are found anew at each doping and temperature.", "While one sign of carrier conducts, the coefficient depends on how the relaxation time changes with energy, and not on its length. The second set of values has scattering in proportion to the density of states, which in doped crystals missed measurements by more, nearly always falling short, and sometimes had the wrong sign.", "Doping only moves the Fermi level in the static crystal's bands, which is crude at 10²¹ per cm³. Phonon drag and polarons are left out, and whether the crystal can be so doped or so heated isn't calculated.", "The remaining notes are on the crystal's structure and ground state.", "The gap in r²SCAN+rVV10 is typically 20 to 30% too narrow, by our tests."], "caution": "Some of these results are doubtful; see the notes after them.", "structure": {"cell": {"a": 6.451, "b": 7.709, "c": 8, "alpha": 68.81, "beta": 68.27, "gamma": 74.08}, "sites": [["Ca", "2i", 0.0952, 0.501, 0.2366], ["H", "2i", 0.0873, 0.1766, 0.6062], ["H", "2i", 0.1525, 0.7513, 0.4205], ["H", "2i", 0.2106, 0.1952, 0.0451], ["H", "2i", 0.1781, 0.8999, 0.0422], ["H", "2i", 0.2625, 0.9954, 0.2731], ["H", "2i", 0.3063, 0.934, 0.4763], ["H", "2i", 0.3805, 0.982, 0.6937], ["H", "2i", 0.4078, 0.2663, 0.7043], ["H", "2i", 0.3975, 0.4197, 0.4464], ["H", "2i", 0.5083, 0.3243, 0.9939], ["B", "2i", 0.1244, 0.8219, 0.8435], ["B", "2i", 0.3499, 0.4991, 0.7926], ["O", "2i", 0.0138, 0.7068, 0.4422], ["O", "2i", 0.1186, 0.0944, 0.1175], ["O", "2i", 0.1522, 0.6461, 0.8058], ["O", "2i", 0.2061, 0.784, 0.006], ["O", "2i", 0.2412, 0.9692, 0.6814], ["O", "2i", 0.3016, 0.3845, 0.6995], ["O", "2i", 0.3557, 0.3832, 0.9857], ["O", "2i", 0.3619, 0.9123, 0.3503], ["O", "2i", 0.4319, 0.4363, 0.3124]], "relaxed_in": "r²SCAN+rVV10", "starting_structure": "a measured one from the Crystallography Open Database"}, "values": {"net_doping_per_cm3": [1e+18, 1e+19, 1e+20, 1e+21], "seebeck_coefficient_microvolt_per_K": {"300 K": [739, 541, 342, 141], "600 K": [790, 591, 393, 194], "900 K": [829, 630, 432, 235]}, "seebeck_coefficient_with_scattering_by_density_of_states_microvolt_per_K": {"300 K": [717, 519, 321, 131], "600 K": [785, 587, 389, 193], "900 K": [825, 626, 428, 232]}, "seebeck_coefficient_by_axis_microvolt_per_K": {"best conducting": {"300 K": [757, 558, 360, 158], "600 K": [790, 592, 393, 191], "900 K": [818, 619, 420, 221]}, "second": {"300 K": [716, 517, 318, 112], "600 K": [773, 574, 376, 180], "900 K": [825, 627, 430, 242]}, "third": {"300 K": [708, 510, 311, 108], "600 K": [819, 621, 424, 239], "900 K": [882, 683, 485, 285]}}, "conductivity_over_relaxation_time_1e18_per_ohm_m_s": {"300 K": [0.0017, 0.017, 0.17, 1.4], "600 K": [0.0011, 0.011, 0.11, 0.95], "900 K": [0.00082, 0.0081, 0.081, 0.76]}, "conductivity_over_relaxation_time_by_axis_1e18_per_ohm_m_s": {"best conducting": {"300 K": [0.0031, 0.031, 0.3, 2.8], "600 K": [0.0021, 0.021, 0.21, 1.9], "900 K": [0.0015, 0.015, 0.15, 1.4]}, "second": {"300 K": [0.0014, 0.014, 0.13, 1.0], "600 K": [0.00073, 0.0073, 0.072, 0.62], "900 K": [0.00053, 0.0053, 0.052, 0.48]}, "third": {"300 K": [0.00065, 0.0065, 0.063, 0.46], "600 K": [0.00039, 0.0039, 0.038, 0.34], "900 K": [0.00037, 0.0037, 0.037, 0.36]}}, "fermi_level_below_the_valence_band_top_eV": {"300 K": [-0.18, -0.12, -0.06, 0.01], "600 K": [-0.4, -0.28, -0.16, -0.03], "900 K": [-0.63, -0.45, -0.28, -0.09]}, "conductivity_mass_in_electron_masses": {"300 K": [17, 17, 17, 20], "600 K": [26, 26, 27, 30], "900 K": [35, 35, 35, 37]}, "seebeck_mass_in_electron_masses": {"300 K": [6.7, 6.7, 6.6, 5.6], "600 K": [5.0, 5.0, 4.9, 4.6], "900 K": [4.5, 4.5, 4.5, 4.3]}, "highest_power_factor_over_relaxation_time_1e10_W_per_m_K2_s": {"300 K": 3.2, "600 K": 3.6, "900 K": 4.2}, "doping_at_that_power_factor_per_cm3": {"300 K": 5e+20, "600 K": 1e+21, "900 K": 1e+21}, "seebeck_coefficient_at_that_power_factor_microvolt_per_K": {"300 K": 196, "600 K": 194, "900 K": 235}, "gap_of_these_bands_eV": 6.0}, "ground_state": {"method": "r²SCAN+rVV10", "program": "dft", "energy_above_hull_meV_per_atom": 0, "magnetic_order": "none"}, "notes_on_the_results": {"notes": ["The holes are so heavy that they may hop rather than move in bands, which the calculation assumes.", "The bands have a gap of 6.00 eV, against a gap of 6.00 eV without spin–orbit coupling. Without spin–orbit coupling the ground state has a narrower gap, of 5.89 eV, but these bands' own was kept.", "Within 0.3 eV of their top, the valence bands have maxima at the zone-boundary point k = (0, 0.5, 0.5) (one valley), at the zone-boundary point k = (0, 0.5, 0) (one valley, 0.13 eV lower), at the zone-boundary point k = (0.5, 0.5, 0.5) (one valley, 0.14 eV lower) and at a point near k = (0.18, 0.27, −0.13) (2 valleys, 0.25 eV lower). Here k is in the reciprocal axes of the conventional cell. Valleys with a barrier of under 15 meV between them count as one.", "The highest power factor is sought among the dopings of 10¹⁷ to 10²¹ per cm³ that give the coefficient the carriers' own sign, and leave the Fermi level within 0.5 eV of the gap. At 600 and 900 K it is still rising at one of those limits."]}, "run_times": {"this_property": ["r²SCAN single point, 2 runs (44 atoms): 8 s (36 k-points) and 16 s (120 k-points) on 16 vCPUs (AMD EPYC).", "r²SCAN single point with band energies, 2 runs (44 atoms, 36 k-points): 9 s (bands at 29 k-points) and 25 s (bands at 144 k-points) on 16 vCPUs (AMD EPYC).", "r²SCAN+SOC single point with band energies, 3 runs (44 atoms, 36 k-points): from 25 s (bands at 20 k-points) to 76 s (bands at 111 k-points) on 16 vCPUs (AMD EPYC), summing to 2.5 min.", "BoltzTraP2, band interpolation and Boltzmann transport (44 atoms, 13 bands, 152 irreducible k-points): 6 s on 4 vCPUs (AMD EPYC).", "BoltzTraP2, band interpolation and search for valleys (44 atoms, 13 bands, 152 irreducible k-points): 3 s on 4 vCPUs (AMD EPYC).", "Together these used 56 vCPU-minutes."]}}